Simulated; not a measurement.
{"formula": "Sr3CaAg4", "space_group": "Pm", "property": "plasma frequency and Fermi velocity", "method": {"name": "r²SCAN", "program": "The DFT code and BoltzTraP2 26.3.1", "known_error": "In our tests on 28 metals, its plasma frequencies missed the measured ones by 13% in the median and were mostly too high, most of all in the magnets Fe and FeSn, at 1.7 and 2.6 times the measured."}, "notes": ["BoltzTraP2 interpolated the bands from 1586 irreducible k-points. The sums over the Fermi surface are at 300 K, without spin–orbit coupling. The plasma frequency is Drude's, unscreened. All electrons are taken to have one mean free path λ, which isn't calculated. Correlations that make electrons heavier are left out."], "values": {"plasma_frequency_eV": 3.27, "rms_fermi_velocity_1e5_m_per_s": 4.74, "resistivity_times_mean_free_path_1e-16_ohm_m2": 23.7, "lowest_plasma_frequency_eV": 2.83, "highest_plasma_frequency_eV": 3.89, "resistivity_times_mean_free_path_along_best_axis_1e-16_ohm_m2": 17.8, "resistivity_times_mean_free_path_along_worst_axis_1e-16_ohm_m2": 29.0}, "structure": {"cell": {"a": 6.281, "b": 4.728, "c": 24.538, "beta": 90.18}, "sites": [["Sr", "1a", 0, 0, 0], ["Sr", "1a", -0.0013, 0, 0.6598], ["Sr", "1a", 0.233, 0, 0.4951], ["Sr", "1a", 0.4744, 0, 0.327], ["Sr", "1a", 0.7514, 0, 0.8318], ["Sr", "1b", 0.2545, 0.5, 0.8791], ["Sr", "1b", 0.4922, 0.5, 0.7079], ["Sr", "1b", 0.7283, 0.5, 0.2057], ["Sr", "1b", 0.9754, 0.5, 0.3739], ["Ca", "1a", 0.2249, 0, 0.1596], ["Ca", "1b", 0.5036, 0.5, 0.0462], ["Ca", "1b", 0.7278, 0.5, 0.5409], ["Ag", "1a", 0.2421, 0, 0.7813], ["Ag", "1a", 0.4974, 0, 0.6097], ["Ag", "1a", 0.5058, 0, 0.9545], ["Ag", "1a", 0.7261, 0, 0.4497], ["Ag", "1a", 0.7324, 0, 0.1127], ["Ag", "1a", 0.9867, 0, 0.2758], ["Ag", "1b", -0.0037, 0.5, 0.0931], ["Ag", "1b", 0.0017, 0.5, 0.7583], ["Ag", "1b", 0.2227, 0.5, 0.2513], ["Ag", "1b", 0.246, 0.5, 0.5881], ["Ag", "1b", 0.489, 0.5, 0.425], ["Ag", "1b", 0.7421, 0.5, 0.9299]], "relaxed_in": "r²SCAN", "starting_structure": "a calculated one from the Materials Project"}, "ground_state": {"method": "r²SCAN", "program": "dft", "energy_above_hull_meV_per_atom": 6, "magnetic_order": "none"}, "notes_on_the_results": {"notes": ["The plasma frequency is 3.89 eV along b, 2.98 at 6° from c and 2.83 at 6° from the normal to the bc plane, with a root mean square of 3.27. On their own k-mesh, these sums have 0.55 states per eV and atom at the Fermi level.", "The resistivity times λ is 17.8 × 10⁻¹⁶ Ω m² along b, 28.1 at 35° from [10−1] and 29.0 at 26° from [101], with a harmonic mean of 23.7."]}, "run_times": {"this_property": ["r²SCAN single point with band energies, 13 runs (24 atoms, 70 k-points): from 27 s (bands at 35 k-points) to 11 min (bands at 320 k-points) on 16 vCPUs, summing to 67 min.", "BoltzTraP2, band interpolation and Boltzmann transport, 5 runs (24 atoms, 14 bands): from 4 s (35 irreducible k-points) to 12 s (1,586 irreducible k-points) on 4 vCPUs (AMD EPYC), summing to 29 s.", "Together these used 18 vCPU-hours."]}}